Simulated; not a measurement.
{"formula": "Ba2MgGa2P4", "space_group": "C2/m", "property": "Seebeck coefficient against doping and temperature", "of": {"carriers": "electrons"}, "method": {"name": "Boltzmann equation at a constant relaxation time, on r²SCAN's bands with spin–orbit coupling", "program": "Our DFT code and BoltzTraP2 26.3.1", "known_error": "In our tests on 18 doped crystals with gaps under 1 eV in r²SCAN, it missed 76 measured coefficients by 24 μV/K in the median, and nine in ten by under 100."}, "notes": ["BoltzTraP2 interpolated the bands from 522 k-points that symmetry leaves distinct, and misses further points near the edges by about 1 meV.", "The undoped values hang on the gap, and the coefficient above all on the assumption that electrons and holes have the same relaxation time. At 300 K they hold only for a perfect crystal, since a real one's defects can outnumber so few carriers. At 300 K the coefficient can be tens of μV/K off, since the sums count no state over 18 kT from the Fermi level.", "Each mass is that of one parabolic band with as many electrons and the same conductivity or Seebeck coefficient. Those are of the electrons alone, and count the undoped crystal's own among them.", "While one sign of carrier conducts, the coefficient depends on how the relaxation time changes with energy, and not on its length. The second set of values has scattering in proportion to the density of states, which in doped crystals missed measurements by more, nearly always falling short, and sometimes had the wrong sign.", "The highest power factor is sought among the dopings of 10¹⁷ to 10²¹ per cm³ that give the coefficient the carriers' own sign, and leave the Fermi level within 0.5 eV of the gap.", "Doping only moves the Fermi level in the static crystal's bands, which is crude at 10²¹ per cm³. Phonon drag and polarons are left out, and whether the crystal can be so doped or so heated isn't calculated."], "caution": "Some of these results are doubtful; see the notes after them.", "values": {"net_doping_per_cm3": [1e+18, 1e+19, 1e+20, 1e+21], "seebeck_coefficient_microvolt_per_K": {"300 K": [-538, -346, -175, -22], "600 K": [-337, -423, -236, -46], "900 K": [-89, -226, -260, -69]}, "seebeck_coefficient_with_scattering_by_density_of_states_microvolt_per_K": {"300 K": [-414, -228, -108, -38], "600 K": [-424, -372, -205, -61], "900 K": [-248, -313, -252, -73]}, "seebeck_coefficient_by_axis_microvolt_per_K": {"best conducting": {"300 K": [-569, -374, -191, -23], "600 K": [-588, -445, -248, -46], "900 K": [-425, -413, -272, -66]}, "second": {"300 K": [-467, -275, -114, -19], "600 K": [231, -349, -182, -49], "900 K": [383, 262, -207, -90]}, "third": {"300 K": [-544, -349, -160, -6], "600 K": [-274, -355, -204, -36], "900 K": [-135, -201, -199, -86]}}, "conductivity_over_relaxation_time_1e18_per_ohm_m_s": {"300 K": [0.061, 0.6, 5.9, 48], "600 K": [0.11, 0.57, 5.6, 46], "900 K": [0.87, 1.1, 5.3, 44]}, "conductivity_over_relaxation_time_by_axis_1e18_per_ohm_m_s": {"best conducting": {"300 K": [0.12, 1.2, 13, 130], "600 K": [0.2, 1.3, 13, 120], "900 K": [1.4, 2.1, 13, 120]}, "second": {"300 K": [0.05, 0.48, 3.3, 10], "600 K": [0.087, 0.27, 2.3, 11], "900 K": [1.0, 0.79, 1.9, 12]}, "third": {"300 K": [0.014, 0.14, 1.4, 5.2], "600 K": [0.032, 0.12, 1.1, 5.4], "900 K": [0.21, 0.26, 0.95, 5.8]}}, "undoped_seebeck_coefficient_microvolt_per_K": {"300 K": -197, "600 K": -104, "900 K": -70}, "undoped_seebeck_coefficient_with_scattering_by_density_of_states_microvolt_per_K": {"300 K": -686, "600 K": -313, "900 K": -237}, "undoped_seebeck_coefficient_by_axis_microvolt_per_K": {"best conducting": {"300 K": 570, "600 K": -600, "900 K": -425}, "second": {"300 K": -1019, "600 K": 478, "900 K": 391}, "third": {"300 K": -354, "600 K": -192, "900 K": -122}}, "undoped_conductivity_over_relaxation_time_1e18_per_ohm_m_s": {"300 K": 0.00015, "600 K": 0.086, "900 K": 0.86}, "undoped_conductivity_over_relaxation_time_by_axis_1e18_per_ohm_m_s": {"best conducting": {"300 K": 0.0002, "600 K": 0.12, "900 K": 1.3}, "second": {"300 K": 0.00018, "600 K": 0.11, "900 K": 1.0}, "third": {"300 K": 5.6e-05, "600 K": 0.024, "900 K": 0.2}}, "undoped_carriers_of_each_sign_per_cm3": {"300 K": 1500000000000000.0, "600 K": 9.1e+17, "900 K": 9.8e+18}, "fermi_level_above_the_conduction_band_bottom_eV": {"300 K": [-0.08, -0.02, 0.06, 0.26], "600 K": [-0.21, -0.11, 0.02, 0.26], "900 K": [-0.22, -0.19, -0.04, 0.26]}, "conductivity_mass_in_electron_masses": {"300 K": [0.47, 0.47, 0.47, 0.59], "600 K": [0.5, 0.5, 0.51, 0.61], "900 K": [0.53, 0.53, 0.54, 0.64]}, "seebeck_mass_in_electron_masses": {"300 K": [1.4, 1.5, 1.7, 0.74], "600 K": [1.4, 1.4, 1.4, 0.77], "900 K": [1.2, 1.2, 1.2, 0.78]}, "highest_power_factor_over_relaxation_time_1e10_W_per_m_K2_s": {"300 K": 19, "600 K": 35, "900 K": 44}, "doping_at_that_power_factor_per_cm3": {"300 K": 2e+20, "600 K": 2e+20, "900 K": 3e+20}, "seebeck_coefficient_at_that_power_factor_microvolt_per_K": {"300 K": -140, "600 K": -173, "900 K": -180}, "gap_of_these_bands_eV": 0.54}, "structure": {"cell": {"a": 15.57, "b": 3.944, "c": 7.37, "beta": 108.85}, "sites": [["Ba", "4i", 0.1223, 0, 0.5443], ["Mg", "2a", 0, 0, 0], ["Ga", "4i", 0.3335, 0, 0.0152], ["P", "4i", 0.214, 0, 0.1839], ["P", "4i", 0.4794, 0, 0.2307]], "relaxed_in": "r²SCAN", "starting_structure": "a calculated one from the Alexandria database"}, "ground_state": {"method": "r²SCAN", "program": "our DFT code", "energy_above_hull_meV_per_atom": 72, "magnetic_order": "none"}, "repeats": [{"of": "Boltzmann transport at a constant relaxation time", "report": ["It rests on VASP's bands in r²SCAN, with spin–orbit coupling. Only the bands were repeated. Any amount by which they were moved apart is set by the first code's gaps, and is unchecked. The interpolation, the sums and what is assumed of the scattering are the same for both codes.", "The bands then have a gap of 0.53 eV.", "At the same dopings, the Seebeck coefficients in μV/K are −540, −348, −175 and −22 at 300 K; −325, −423, −237 and −46 at 600 K; −87, −219, −260 and −68 at 900 K.", "Undoped, the coefficient is −187 at 300 K; −100 at 600 K; −68 at 900 K.", "The doped conductivities over the relaxation time, in 10¹⁸/(Ω m s), are 0.06, 0.6, 5.9 and 48 at 300 K; 0.11, 0.57, 5.5 and 46 at 600 K; 0.9, 1.1, 5.3 and 44 at 900 K."], "run_times": {"this_calculation": ["BoltzTraP2, band interpolation and Boltzmann transport (9 atoms, 8 bands, 522 irreducible k-points): 5 s on 4 vCPUs (Intel Xeon).", "BoltzTraP2, band interpolation and search for valleys (9 atoms, 8 bands, 522 irreducible k-points): 4 s on 4 vCPUs (Intel Xeon)."]}}], "notes_on_the_results": {"notes": ["The undoped crystal's own electrons and holes change the coefficient by 10 μV/K or more up to 10¹⁸ per cm³ at 600 K and up to 10¹⁹ at 900 K, and the second set's often at heavier doping and lower temperature too. Those values hang on the gap, and on giving electrons and holes the same relaxation time. r²SCAN usually makes a gap too narrow. HSE06 gives these bands a gap of 0.91 eV.", "The bands have a gap of 0.54 eV, against a gap of 0.54 eV without spin–orbit coupling.", "Within 0.3 eV of their bottom, the conduction bands have minima at the zone-boundary point k = (0, 0, 0.5) (one valley) and at the zone-boundary point k = (1, 0, 0) (one valley, 0.03 eV higher). Here k is in the reciprocal axes of the conventional cell. Valleys with a barrier of under 15 meV between them count as one.", "The values without an axis are for grains of all orientations side by side. In so low a symmetry the axes are the conductivity's principal ones, which are found anew at each doping and temperature. It can conduct under 5% as well along the third as it does at best, so the coefficient there is of little use, and a few carriers of the other sign can set it.", "The remaining notes are on the crystal's structure and ground state.", "At its size, the gap in r²SCAN is typically 20 to 40% too narrow, by our tests, and can be under half the real one."]}, "run_times": {"this_property": ["Our DFT code, r²SCAN+SOC single point with band energies, 3 runs (9 atoms, 96 k-points): from 24 s (bands at 58 k-points) to 67 s (bands at 248 k-points) on 16 vCPUs (Intel Xeon), summing to 2.5 min.", "BoltzTraP2, band interpolation and Boltzmann transport (9 atoms, 8 bands, 522 irreducible k-points): 6 s on 4 vCPUs (AMD EPYC).", "BoltzTraP2, band interpolation and search for valleys (9 atoms, 8 bands, 522 irreducible k-points): 4 s on 4 vCPUs (AMD EPYC).", "Together these used 41 vCPU-minutes."]}}